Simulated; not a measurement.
{"formula": "SrGeO3", "space_group": "Pm-3m", "property": "the elastic constants, and the bulk, shear and Young's moduli, in a hybrid", "method": {"name": "small strains in a hybrid, starting from the crystal as relaxed in r²SCANh", "program": "dft", "run_in": "r²SCANh", "as_run": ["The DFT code strained the relaxed crystal in r²SCANh. Its stresses are corrected for a coarse k-mesh by runs of r²SCAN."], "in_general": "The crystal is strained slightly along each independent direction, in the hybrid that relaxed it and its own magnetic order. Each cell's atoms are relaxed on a coarse k-mesh, and r²SCAN's change of stress on a fine one corrects for that, except in a magnetic or correlated insulator, or where a strain nearly closes r²SCAN's gap. The moduli are Hill's means at 0 K. The DFT code relaxes the crystal and each strained cell's atoms, and gives the stresses. Our own scripts combine them and fit the constants."}, "notes": ["The DFT code strained the relaxed crystal in r²SCANh. Its stresses are corrected for a coarse k-mesh by runs of r²SCAN."], "values": {"bulk_modulus_in_GPa": 202, "shear_modulus_in_GPa": 141, "Young's_modulus_in_GPa": 344}, "structure": {"cell": {"a": 3.79}, "sites": [["Sr", "1a", 0, 0, 0], ["Ge", "1b", 0.5, 0.5, 0.5], ["O", "3c", 0, 0.5, 0.5]], "relaxed_in": "r²SCANh", "starting_structure": "a measured one from the Crystallography Open Database"}, "notes_on_the_results": {"notes": ["Elastic constants in GPa (atoms relaxed under strains of about 1%): C₁₁ = 346, C₁₂ = 130, C₄₄ = 169.", "A polycrystal, by Hill's mean: bulk modulus 202 GPa, shear modulus 141 GPa, Young's modulus 344 GPa, Poisson's ratio 0.22.", "Held at the hybrid's lattice and not its own, and with its atoms relaxed, r²SCAN gives a bulk modulus of 203 GPa and a shear modulus of 141 GPa."]}, "run_times": {"this_calculation": ["r²SCAN relaxation in a fixed cell for the elastic constants, 3 runs (5 atoms, 500 k-points, 1 step): 4 to 6 s each on 4 vCPUs (AMD EPYC), summing to 15 s.", "r²SCANh relaxation in a fixed cell for the elastic constants, 2 runs (5 atoms, 5×5×5 k-mesh, 1 step): 4 to 7 s each on 16 vCPUs.", "r²SCAN single point for the elastic constants, 4 runs (5 atoms): from 5 s (5×5×5 k-mesh) to 6 s (500 k-points) on 4 vCPUs (AMD EPYC), summing to 22 s.", "Together these used 5.4 vCPU-minutes."]}}